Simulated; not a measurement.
{"case": "Pb in place of Ge or Si at the interface of Si₀.₅Ge₀.₅ on Si(111)", "method": "The results below are calculated by density functional theory, and not measured. Each follows the name of its functional. The learned potential PET-MAD relaxed 250 starting structures. From its lowest and displacements of the best, r²SCAN in our DFT code (PAW, 500 eV, Gaussian smearing of 0.1 eV) relaxed 29 to 0.02 eV/Å on a shifted 3×3 k-mesh, and gave the listed sites' values on 9×9. The cell keeps the clean superlattice's size. HSE06, also in our DFT code, ran on the whole cell at r²SCAN's structures. Its value is its difference from r²SCAN on 3×3, added to r²SCAN's. Taking that on 2×2 instead moves the energies and shifts that are given by up to 0.01 eV. Band edges are the bulk crystal's in the same functional, placed in the cell by the potential at its atoms. For the lower density, only each region's lowest site, and any undistorted rival of a distorted one, were relaxed again by r²SCAN in a wider cell, with spin where they had it and values on 4×4. The meshes leave a change of under about 0.03 eV between the densities unresolved. A site has spin only where a moment is given. Nothing has spin–orbit coupling.", "check_against_measurements": "Eight partition energies, of B, P and As between Si or Ge and SiGe and of Be and Zn at junctions on GaAs and InP, were compared with values worked out from measured concentrations, after scaling to the measured alloy where that differed. r²SCAN had the preferred side right in all eight and missed them by 0.05 eV (root mean square), and HSE06 by 0.07 eV, against 0.12 eV for guessing no preference. Arsenic was tested only against Ge, and the values on Si are means over two ordered alloys, of which that with 25% Ge gave P no preference. No measurement tested the segregation energies to the interface itself, the shifts, the offsets, any interstitial, any other dopant or host, or any other sort of junction.", "numerical_checks": "In 13 cases at such junctions, r²SCAN single points in VASP came within 0.02 eV of our DFT code's for one segregation energy each and any shift, and a finer k-mesh moved those by up to 0.02 eV. A longer search found no lower site for that energy. In eight more, with Li, Na, Cu, Br, Tl, Pb, Sc and Cd, r²SCAN in VASP came within 0.03 eV.", "limits": "This is one ordered interface at 0 K, with one dopant atom in each cell. It has no steps, dislocations, vacancies, clusters or second phases, which can dominate a real sample, and nothing tests whether so much of the dopant would dissolve.", "interface": "Calculated figures here are r²SCAN's, unless another method is named. The cell is a coherent (111) superlattice of 28 Å of Si and 29 Å of Si₀.₅Ge₀.₅, in the diamond structure, at r²SCAN's lattice constant of Si (a = 5.444 Å). The Si₀.₅Ge₀.₅ is compressed by 1.9% in the plane. The Si₀.₅Ge₀.₅ is an ordered stand-in for the random alloy, in which every atom has two Ge and two Si neighbours. The interfaces lie between bilayers. The atoms and the period were relaxed in r²SCAN from the ideal lattice's sites. No intermixed or stepped interface was tried, and there are no dislocations.", "definitions": "The segregation energy is that of the cell with Pb on the lowest site found at the interface, less that with it on the lowest found in one side's interior, both in place of Ge or Si. It is negative where the dopant prefers the interface, which reaches from about 4.5 Å under the boundary to 3.2 Å over it. The boundary is the height at which Si, below, meets Si₀.₅Ge₀.₅. The energies in sites count from that lowest site at the interface. Every cell is neutral and has one dopant, so in an interior too the dopants form a sheet. Its carriers can pass to the other side, 1 to 2 nm away, so that reference isn't a bulk crystal's at a set Fermi level. The shift is the rise that the dopant gives to the bands of Si₀.₅Ge₀.₅ against those of Si, from the electrostatic potential at each side's deep atoms, followed along its slope to the boundary. Only one of the cell's two interfaces is doped. An offset is the edge of Si₀.₅Ge₀.₅ less that of Si. Pb was also tried as an interstitial, with DFT only where the potential put that near the lowest. Sites that replace different atoms are compared at the chemical potentials that the crystals Si and SiGe set.", "warnings": ["The alloy is one ordered arrangement. In r²SCAN two such alloys on Si departed from a steady trend with Ge by about 0.1 eV in the conduction offset and 0.06 eV in donors' energies, so smaller values needn't have a random alloy's sign."], "dopant_density_in_1e14_per_cm2": 1.95, "segregation_energy_eV": {"from the interior of Si": {"r2SCAN": -0.05, "HSE06": -0.05}, "from the interior of Si₀.₅Ge₀.₅": {"r2SCAN": -0.07, "HSE06": -0.08}}, "band_offset_shift_eV": {"r2SCAN": -0.01, "HSE06": -0.01}, "lowest_site_at_the_interface": {"relaxed_in": "r2SCAN", "place": "the first atomic layer of Si", "sort": "in place of Si", "height_over_the_boundary_A": -1.1, "neighbours": "4 Si at 2.54 to 2.58 Å", "replaces_atom": 69}, "partition_energy_eV": {"inside Si₀.₅Ge₀.₅ less inside Si": {"r2SCAN": 0.02, "HSE06": 0.02}}, "band_offsets_eV": {"r2SCAN": {"clean": {"valence": 0.41, "conduction": 0.07}, "doped": {"valence": 0.4, "conduction": 0.06}}, "HSE06": {"clean": {"valence": 0.45, "conduction": 0.04}, "doped": {"valence": 0.44, "conduction": 0.03}}}, "at_a_lower_density_in_r2SCAN": {"dopant_density_in_1e14_per_cm2": 0.65, "segregation_energy_eV": {"from the interior of Si": -0.04, "from the interior of Si₀.₅Ge₀.₅": -0.11}, "band_offset_shift_eV": 0.0, "neighbours_at_the_interface": "4 Si at 2.58 Å"}, "sites": [{"relaxed_in": "r2SCAN", "place": "the interior of Si", "sort": "in place of Si", "height_over_the_boundary_A": -14.6, "neighbours": "4 Si at 2.54 to 2.58 Å", "replaces_atom": 33, "counts_as_the_interface": false, "energy_eV": {"r2SCAN": 0.05, "HSE06": 0.05}}, {"relaxed_in": "r2SCAN", "place": "the sixth atomic layer of Si", "sort": "in place of Si", "height_over_the_boundary_A": -8.3, "neighbours": "4 Si at 2.54 to 2.58 Å", "replaces_atom": 49, "counts_as_the_interface": false, "energy_eV": {"r2SCAN": 0.05}}, {"relaxed_in": "r2SCAN", "place": "the third atomic layer of Si", "sort": "in place of Si", "height_over_the_boundary_A": -4.3, "neighbours": "4 Si at 2.54 to 2.58 Å", "replaces_atom": 62, "counts_as_the_interface": true, "energy_eV": {"r2SCAN": 0.04}, "band_offset_shift_eV": {"r2SCAN": 0.0}}, {"relaxed_in": "r2SCAN", "place": "the first atomic layer of Si", "sort": "in place of Si", "height_over_the_boundary_A": -1.2, "neighbours": "3 Si at 2.54 Å and 1 Ge at 2.62 Å", "replaces_atom": 72, "counts_as_the_interface": true, "energy_eV": {"r2SCAN": 0.03}, "band_offset_shift_eV": {"r2SCAN": -0.02}}, {"relaxed_in": "r2SCAN", "place": "the first atomic layer of Si", "sort": "in place of Si", "height_over_the_boundary_A": -1.2, "neighbours": "3 Si at 2.54 Å and 1 Ge at 2.62 Å", "replaces_atom": 71, "counts_as_the_interface": true, "energy_eV": {"r2SCAN": 0.01, "HSE06": 0.01}, "band_offset_shift_eV": {"r2SCAN": -0.02, "HSE06": -0.02}}, {"relaxed_in": "r2SCAN", "place": "the first atomic layer of Si", "sort": "in place of Si", "height_over_the_boundary_A": -1.1, "neighbours": "4 Si at 2.54 to 2.58 Å", "replaces_atom": 70, "counts_as_the_interface": true, "energy_eV": {"r2SCAN": 0.01}, "band_offset_shift_eV": {"r2SCAN": -0.01}}, {"relaxed_in": "r2SCAN", "place": "the first atomic layer of Si", "sort": "in place of Si", "height_over_the_boundary_A": -1.1, "neighbours": "4 Si at 2.54 to 2.58 Å", "replaces_atom": 69, "counts_as_the_interface": true, "energy_eV": {"r2SCAN": 0.0, "HSE06": 0.0}, "band_offset_shift_eV": {"r2SCAN": -0.01, "HSE06": -0.01}}, {"relaxed_in": "r2SCAN", "place": "the interior of Si₀.₅Ge₀.₅", "sort": "in place of Si", "height_over_the_boundary_A": 14.0, "neighbours": "2 Si at 2.53 to 2.58 Å and 2 Ge at 2.57 Å", "replaces_atom": 105, "counts_as_the_interface": false, "energy_eV": {"r2SCAN": 0.08}}, {"relaxed_in": "r2SCAN", "place": "the interior of Si₀.₅Ge₀.₅", "sort": "in place of Ge", "height_over_the_boundary_A": 14.1, "neighbours": "2 Si at 2.53 Å and 2 Ge at 2.57 to 2.61 Å", "replaces_atom": 108, "counts_as_the_interface": false, "energy_eV": {"r2SCAN": 0.07, "HSE06": 0.08}}], "change_in_an_electrons_potential_energy": {"about": "In r²SCAN, with the dopant on that lowest site: the median over the other atoms in slices of 4 Å, against the deep atoms of Si.", "height_over_the_boundary_A": [-27, -22, -17, -14, -10, -6, -2, 2, 6, 10, 15, 18, 22, 26], "eV": [0.0, 0.0, 0.0, 0.0, 0.0, -0.02, 0.04, -0.04, -0.02, -0.01, -0.01, -0.01, -0.01, -0.01]}, "structures": {"about": "Cartesian positions in Å, both relaxed in r²SCAN. The doped one has the lowest site at the interface, and began from PET-MAD's relaxed structure. Atoms count from 1.", "cell": [[7.6995, 0.0, 0.0], [-3.8497, 6.668, 0.0], [0.0, 0.0, 57.3353]], "boundary_z": 27.82, "clean": ["Si 3.849 0.006 0.681", "Si -1.934 3.334 0.719", "Si 1.935 3.334 0.684", "Si 0.000 -0.005 0.722", "Si 0.005 2.226 1.476", "Si -1.918 5.559 1.490", "Si 1.918 5.554 1.479", "Si 3.846 2.219 1.494", "Si 0.002 2.225 3.837", "Si -1.921 5.558 3.847", "Si 1.920 5.555 3.838", "Si 3.847 2.220 3.849", "Si 1.923 1.111 4.634", "Si 5.777 1.110 4.624", "Si 3.849 4.446 4.624", "Si 0.001 4.444 4.634", "Si 1.923 1.111 6.990", "Si 5.776 1.111 6.983", "Si 3.849 4.446 6.983", "Si 0.000 4.444 6.989", "Si 3.850 0.000 7.771", "Si -1.926 3.333 7.771", "Si 1.926 3.334 7.774", "Si -0.001 -0.001 7.773", "Si 3.849 0.000 10.129", "Si -1.926 3.333 10.129", "Si 1.925 3.334 10.131", "Si -0.001 -0.001 10.130", "Si -0.001 2.222 10.915", "Si -1.925 5.556 10.915", "Si 1.924 5.556 10.916", "Si 3.849 2.222 10.916", "Si -0.001 2.222 13.273", "Si -1.926 5.556 13.273", "Si 1.924 5.556 13.273", "Si 3.849 2.222 13.273", "Si 1.924 1.111 14.059", "Si 5.774 1.111 14.059", "Si 3.849 4.445 14.059", "Si -0.001 4.445 14.059", "Si 1.924 1.111 16.417", "Si 5.773 1.111 16.415", "Si 3.848 4.445 16.417", "Si -0.001 4.445 16.416", "Si 3.849 -0.001 17.203", "Si -1.925 3.333 17.201", "Si 1.923 3.334 17.203", "Si -0.002 0.000 17.202", "Si 3.849 -0.001 19.561", "Si -1.926 3.333 19.558", "Si 1.922 3.334 19.561", "Si -0.003 0.000 19.558", "Si -0.002 2.221 20.348", "Si -1.928 5.556 20.342", "Si 1.925 5.556 20.349", "Si 3.849 2.223 20.343", "Si -0.003 2.221 22.707", "Si -1.929 5.556 22.698", "Si 1.925 5.557 22.708", "Si 3.849 2.224 22.698", "Si 1.928 1.109 23.485", "Si 5.769 1.112 23.493", "Si 3.851 4.442 23.494", "Si -0.004 4.447 23.483", "Si 1.929 1.109 25.842", "Si 5.766 1.114 25.853", "Si 3.852 4.442 25.856", "Si -0.006 4.449 25.838", "Si 3.848 -0.005 26.650", "Si -1.917 3.334 26.647", "Si 1.914 3.334 26.613", "Si -0.001 0.005 26.610", "Si 3.831 -0.016 29.013", "Si -1.897 3.345 29.009", "Ge 1.891 3.325 29.007", "Ge 0.019 0.018 29.002", "Si -0.025 2.229 29.863", "Si -1.913 5.544 29.814", "Ge 1.910 5.573 29.867", "Ge 3.872 2.216 29.812", "Si -0.023 2.210 32.226", "Ge -1.953 5.546 32.211", "Si 1.948 5.569 32.261", "Ge 3.871 2.238 32.247", "Ge 1.904 1.124 33.081", "Si 5.791 1.102 33.052", "Si 3.832 4.455 33.085", "Ge 0.017 4.436 33.043", "Si 1.944 1.122 35.480", "Ge 5.750 1.103 35.447", "Si 3.831 4.435 35.451", "Ge 0.018 4.459 35.477", "Si 3.830 0.011 36.308", "Ge -1.947 3.348 36.316", "Si 1.943 3.324 36.272", "Ge 0.019 -0.010 36.275", "Si 3.829 -0.010 38.675", "Si -1.906 3.345 38.712", "Ge 1.901 3.325 38.669", "Ge 0.019 0.013 38.708", "Si -0.018 2.234 39.535", "Si -1.905 5.547 39.502", "Ge 1.901 5.570 39.541", "Ge 3.868 2.212 39.504", "Si -0.020 2.213 41.903", "Ge -1.947 5.548 41.898", "Si 1.943 5.567 41.938", "Ge 3.868 2.235 41.936", "Ge 1.901 1.125 42.769", "Si 5.795 1.101 42.729", "Si 3.832 4.457 42.762", "Ge 0.018 4.434 42.732", "Si 1.943 1.122 45.165", "Ge 5.753 1.102 45.126", "Si 3.831 4.436 45.129", "Ge 0.019 4.457 45.165", "Si 3.831 0.012 45.989", "Ge -1.949 3.347 45.998", "Si 1.946 3.323 45.955", "Ge 0.019 -0.012 45.961", "Si 3.830 -0.009 48.356", "Si -1.907 3.344 48.395", "Ge 1.905 3.324 48.351", "Ge 0.020 0.011 48.393", "Si -0.016 2.235 49.214", "Si -1.903 5.546 49.187", "Ge 1.900 5.569 49.220", "Ge 3.868 2.210 49.191", "Si -0.018 2.214 51.580", "Ge -1.943 5.547 51.586", "Si 1.942 5.566 51.615", "Ge 3.868 2.233 51.625", "Ge 1.897 1.125 52.456", "Si 5.800 1.098 52.406", "Si 3.830 4.459 52.439", "Ge 0.023 4.431 52.422", "Si 1.938 1.123 54.853", "Ge 5.762 1.098 54.800", "Si 3.825 4.440 54.803", "Ge 0.024 4.452 54.857", "Si 3.834 0.016 55.653", "Ge -1.958 3.345 55.661", "Si 1.955 3.322 55.658", "Ge 0.020 -0.018 55.666"], "doped": ["Si 3.845 -0.009 0.651", "Si -1.938 3.319 0.689", "Si 1.931 3.318 0.655", "Si -0.004 -0.021 0.693", "Si 0.001 2.211 1.442", "Si -1.922 5.543 1.457", "Si 1.915 5.539 1.446", "Si 3.843 2.204 1.461", "Si -0.001 2.210 3.799", "Si -1.925 5.543 3.810", "Si 1.917 5.540 3.801", "Si 3.843 2.205 3.812", "Si 1.919 1.096 4.593", "Si 5.773 1.095 4.583", "Si 3.845 4.431 4.584", "Si -0.003 4.428 4.592", "Si 1.919 1.097 6.945", "Si 5.772 1.096 6.938", "Si 3.845 4.431 6.940", "Si -0.004 4.429 6.944", "Si 3.847 -0.015 7.720", "Si -1.930 3.318 7.723", "Si 1.922 3.319 7.726", "Si -0.005 -0.015 7.726", "Si 3.846 -0.014 10.073", "Si -1.930 3.319 10.077", "Si 1.921 3.320 10.079", "Si -0.005 -0.014 10.079", "Si -0.004 2.208 10.862", "Si -1.928 5.543 10.857", "Si 1.919 5.543 10.859", "Si 3.846 2.206 10.859", "Si -0.005 2.209 13.217", "Si -1.928 5.544 13.211", "Si 1.918 5.544 13.212", "Si 3.845 2.207 13.212", "Si 1.921 1.097 13.999", "Si 5.769 1.097 13.998", "Si 3.845 4.431 13.984", "Si -0.005 4.432 13.998", "Si 1.921 1.097 16.355", "Si 5.768 1.097 16.353", "Si 3.844 4.432 16.334", "Si -0.005 4.433 16.353", "Si 3.845 -0.014 17.143", "Si -1.935 3.324 17.126", "Si 1.925 3.324 17.128", "Si -0.006 -0.020 17.126", "Si 3.845 -0.013 19.501", "Si -1.938 3.326 19.477", "Si 1.927 3.326 19.481", "Si -0.007 -0.023 19.478", "Si -0.006 2.208 20.219", "Si -1.933 5.543 20.279", "Si 1.922 5.543 20.286", "Si 3.846 2.212 20.280", "Si -0.008 2.210 22.553", "Si -1.935 5.544 22.639", "Si 1.924 5.544 22.649", "Si 3.844 2.214 22.640", "Si 1.898 1.113 23.385", "Si 5.789 1.115 23.396", "Si 3.848 4.430 23.441", "Si -0.008 4.407 23.384", "Si 1.798 1.173 25.724", "Si 5.888 1.174 25.738", "Si 3.850 4.430 25.806", "Si -0.010 4.288 25.720", "Pb 3.842 -0.020 26.668", "Si -1.919 3.320 26.613", "Si 1.911 3.323 26.577", "Si -0.004 -0.005 26.575", "Si 3.832 -0.030 29.247", "Si -1.895 3.331 28.993", "Ge 1.884 3.308 28.987", "Ge 0.018 0.011 28.984", "Si -0.028 2.217 29.860", "Si -1.947 5.514 29.865", "Ge 1.949 5.536 29.919", "Ge 3.869 2.241 29.862", "Si -0.027 2.197 32.229", "Ge -1.983 5.519 32.257", "Si 1.967 5.542 32.308", "Ge 3.868 2.249 32.293", "Ge 1.898 1.111 33.092", "Si 5.790 1.089 33.065", "Si 3.827 4.440 33.175", "Ge 0.012 4.422 33.054", "Si 1.938 1.109 35.493", "Ge 5.749 1.089 35.461", "Si 3.828 4.420 35.519", "Ge 0.014 4.442 35.490", "Si 3.826 -0.003 36.316", "Ge -1.942 3.328 36.345", "Si 1.932 3.305 36.300", "Ge 0.015 -0.017 36.304", "Si 3.825 -0.024 38.684", "Si -1.905 3.327 38.735", "Ge 1.892 3.307 38.692", "Ge 0.015 0.003 38.731", "Si -0.022 2.219 39.563", "Si -1.908 5.532 39.513", "Ge 1.896 5.556 39.551", "Ge 3.863 2.196 39.514", "Si -0.023 2.198 41.923", "Ge -1.950 5.533 41.907", "Si 1.939 5.552 41.946", "Ge 3.865 2.219 41.944", "Ge 1.899 1.108 42.777", "Si 5.789 1.085 42.738", "Si 3.828 4.442 42.765", "Ge 0.015 4.421 42.741", "Si 1.940 1.105 45.169", "Ge 5.748 1.086 45.130", "Si 3.827 4.421 45.129", "Ge 0.015 4.442 45.169", "Si 3.827 -0.004 45.991", "Ge -1.953 3.332 45.996", "Si 1.942 3.308 45.953", "Ge 0.015 -0.028 45.959", "Si 3.825 -0.025 48.353", "Si -1.911 3.329 48.389", "Ge 1.901 3.308 48.345", "Ge 0.016 -0.005 48.387", "Si -0.021 2.219 49.204", "Si -1.907 5.530 49.179", "Ge 1.896 5.553 49.211", "Ge 3.864 2.195 49.183", "Si -0.022 2.199 51.566", "Ge -1.947 5.531 51.573", "Si 1.938 5.550 51.602", "Ge 3.865 2.217 51.612", "Ge 1.893 1.109 52.438", "Si 5.796 1.083 52.389", "Si 3.826 4.444 52.422", "Ge 0.019 4.415 52.405", "Si 1.934 1.107 54.831", "Ge 5.758 1.082 54.779", "Si 3.821 4.425 54.781", "Ge 0.020 4.436 54.835", "Si 3.830 0.001 55.628", "Ge -1.962 3.330 55.635", "Si 1.951 3.306 55.633", "Ge 0.016 -0.033 55.641"]}, "run_times": ["r²SCAN relaxation in our DFT code, 30 runs (144 atoms): 91 to 271 s each on 16 vCPUs (AMD EPYC, Intel Xeon).", "search of the dopant's sites with the learned potential PET-MAD (144 atoms): 533 s on 16 vCPUs (AMD EPYC).", "r²SCAN single point in our DFT code, 21 runs (2 to 144 atoms): 4 to 272 s each on 16 vCPUs (AMD EPYC, Intel Xeon).", "r²SCAN single point in our DFT code, 10 runs (144 atoms): 152 to 347 s each on 32 vCPUs (AMD EPYC, Intel Xeon).", "HSE06 single point in our DFT code, 5 runs (144 atoms): 124 to 238 s each on 32 vCPUs (AMD EPYC).", "HSE06 single point in our DFT code, 7 runs (2 to 144 atoms): 7 to 120 s each on 16 vCPUs (AMD EPYC).", "r²SCAN relaxation in our DFT code, 4 runs (432 atoms): 217 to 363 s each on 32 vCPUs (AMD EPYC).", "r²SCAN single point in our DFT code, 4 runs (432 atoms): 240 to 593 s each on 60 vCPUs (AMD EPYC, Intel Xeon).", "r²SCAN band edges of a bulk crystal in our DFT code, 4 runs (2 to 8 atoms): 4 to 33 s each on 16 vCPUs (AMD EPYC).", "HSE06 band edges of a bulk crystal in our DFT code, 2 runs (2 to 8 atoms): 6 to 48 s each on 16 vCPUs (AMD EPYC)."]}